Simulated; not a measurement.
{"material": "P4₂/mnm MoO₂(100) on Pnma TiB(210)", "family": "joints between two conductors", "design": {"substrate": "TiB", "film": "MoO2 P4_2/mnm", "fit": 1}, "method": "One abrupt interface between two stoichiometric slabs in vacuum, at 0 K, with the film strained to the substrate. Indices are on the axes of each space group's standard setting. Each crystal was relaxed beforehand in r²SCAN+rVV10 in VASP. The learned potential PET-MAD ranked its faces and endings, and with D3 chose the arrangement, and but for magnetic metals and some other magnets set the film's thinning and inner displacements and each slab's far face, which DFT holds as they are. r²SCAN+rVV10 in our DFT code (PAW, 480 eV, dipole correction) relaxed up to 6 Å on each side of the interface, and the same atoms of each slab alone, for up to three pairs of endings. The values are those of the pair with the highest work of separation less the cost of its two cuts, which is the potential's less what the bare slabs gain in DFT.", "check_against_measurements": {"summary": "The works were compared with published values for 30 pairs. The 6 pairs of solid elements, whose values rest on estimated surface energies, were 0.27 J/m² off (root mean square), but the 24 of a metal on a carbide, nitride or boride, mostly measured as liquid drops and then raised by 28% (the median by which the solid metals' calculated surface energies exceed their liquids' measured surface tensions), were 1.3 J/m² too high on average, and their differences hardly beat predicting none (1.15 against 1.26 J/m²). The work functions of 41 faces, nearly all of elements, were 0.31 eV off, and 0.11 eV too low on average. Works between other compounds, and the distance, are unchecked. About a fifth of the library was added after this comparison: most of its magnets, ordered alloys and semimetals, every crystal of over 24 atoms, and those with Pr, Nd or a noble gas.", "properties": {"work of separation": {"bar": "missed, with an error in a change of 1.18 J/m², against a bar of 0.45 and 1.44 for predicting no change", "least_change_taken_as_resolved": "1.45 J/m²"}, "contact potential": {"bar": "missed, with an error in a change of 0.41 eV, against a bar of 0.30 and 0.82 for predicting no change", "least_change_taken_as_resolved": "0.45 eV"}}}, "warnings": ["MoO₂ is taken to have no magnetic order, and so has no spin here, whether or not r²SCAN would give it a moment.", "Nothing tests how far the two crystals would react in time, or whether this interface could be grown. Other faces, endings or oxygen contents can give very different values."], "substrate": {"formula": "TiB", "space_group": "Pnma", "lattice_lengths_A": [6.101, 3.047, 4.554], "face": "(210)", "cells_in_the_ending": 1, "outer_planes_before_relaxing": "Ti₂B₂, Ti₂B₂ at 0.7 Å, Ti₂B₂ at 2.2 Å, Ti₂B₂ at 2.9 Å", "on_the_relaxed_bare_face": "each element's outermost atom lies at a depth of 0.0 Å for B and 0.1 Å for Ti", "bare_work_function_eV": 4.32}, "film": {"formula": "MoO2", "space_group": "P4_2/mnm", "lattice_lengths_A": [4.912, 4.912, 2.706], "face": "(100)", "cells_in_the_ending": 1, "outer_planes_before_relaxing": "O, Mo at 1.1 Å, O at 2.1 Å, O at 2.5 Å", "on_the_relaxed_bare_face": "each element's outermost atom lies at a depth of 0.0 Å for O and 1.3 Å for Mo", "note": "The lattice lengths are the unstrained crystal's, and the bare levels the strained film's.", "bare_work_function_eV": 6.25}, "fit": "6 cells of MoO₂(100) on 2 of TiB(210), with [013] along [001], in 78.5 Å² and 186 atoms; the film is strained by +3.1% and −4.5% in the plane and +0.9% along its normal", "values": {"work_of_separation_J_per_m2": 3.14, "shortest_distance_across_A": 1.43, "contact_potential_eV": 1.94}, "standard_errors": {}, "definitions": {"work_of_separation_J_per_m2": "The energy to part the interface into two relaxed slabs, with the film still strained.", "shortest_distance_across_A": "The shortest distance between an atom of the substrate and one of the film.", "contact_potential_eV": "The film's work function less the substrate's, on the bare faces that join."}, "search": ["the learned potential PET-MAD, with D3's dispersion, relaxed 32 placings, and has a work of separation of 3.10 J/m² for this one", "TiB ends, before relaxing and in one cell of its face, in Ti₂B₂, Ti₂B₂ at 0.7 Å, Ti₂B₂ at 2.2 Å, Ti₂B₂ at 2.9 Å", "MoO₂ ends, before relaxing and in one cell of its face, in O, Mo at 1.1 Å, O at 2.1 Å, O at 2.5 Å"], "other_endings": [], "bonding": "shortest distance across 1.43 Å (O–B, the film's atom first); contacts within 1.17 times their covalent radii and 0.7 Å of both atoms' shortest: O–B 2.5 per nm² at 1.43–1.45 Å, O–Ti 12.7 per nm² at 1.90–2.43 Å, Mo–B 2.5 per nm² at 2.41–2.54 Å, Mo–Ti 3.8 per nm² at 2.51–3.10 Å", "structure": {"cell_A": [[-9.107, 0.0, 0.0], [-4.554, -8.623, 0.0], [0.0, 0.0, 38.4]], "symbols": "B B Ti Ti Ti Ti B B B B Ti Ti Ti Ti B B B B Ti Ti Ti Ti B B B B Ti Ti Ti Ti B B B B Ti Ti Ti Ti B B B B Ti Ti Ti Ti B B B B Ti Ti Ti Ti B B B B Ti Ti Ti Ti B B B B Ti Ti Ti Ti B B B B Ti Ti Ti Ti B B B B Ti Ti Ti Ti B B B B Ti Ti Ti Ti B B O Mo O O Mo O O Mo O O Mo O O Mo O O Mo O O Mo O O Mo O O Mo O O Mo O O Mo O O Mo O O Mo O O Mo O O Mo O O Mo O O Mo O O Mo O O Mo O O Mo O O Mo O O Mo O O Mo O O Mo O O Mo O O Mo O O Mo O O Mo O O Mo O O Mo O", "substrate_atoms": 96, "positions_from_the_learned_potential_A": [[-7.33, -3.92, 6.98], [-8.61, -8.24, 6.98], [-8.51, -1.9, 7.04], [-7.43, -6.21, 7.04], [-5.13, -4.49, 7.53], [-6.25, -0.19, 7.53], [-6.42, -2.57, 7.65], [-4.96, -6.88, 7.65], [-7.28, -1.73, 9.01], [-8.65, -6.04, 9.01], [-8.54, -8.39, 9.23], [-7.4, -4.08, 9.23], [-5.11, -2.37, 9.63], [-6.27, -6.68, 9.63], [-6.37, -0.39, 9.83], [-5.01, -4.71, 9.83], [-7.28, -8.2, 11.17], [-8.66, -3.89, 11.16], [-8.54, -6.23, 11.35], [-7.39, -1.92, 11.35], [-5.11, -0.22, 11.79], [-6.27, -4.53, 11.79], [-6.38, -6.87, 11.97], [-5.01, -2.56, 11.97], [-7.29, -6.05, 13.31], [-8.65, -1.74, 13.31], [-8.56, -4.09, 13.49], [-7.4, -8.39, 13.49], [-5.12, -6.68, 13.92], [-6.27, -2.39, 13.93], [-6.4, -4.72, 14.12], [-5.01, -0.41, 14.13], [-7.34, -3.92, 15.46], [-8.66, -8.2, 15.47], [-8.59, -1.93, 15.63], [-7.41, -6.24, 15.63], [-5.16, -4.51, 16.03], [-6.27, -0.25, 16.06], [-6.5, -2.59, 16.26], [-4.95, -6.84, 16.23], [-7.35, -1.82, 17.63], [-8.71, -6.12, 17.62], [-8.54, -8.47, 17.94], [-7.35, -4.15, 17.98], [-5.13, -2.35, 17.98], [-6.23, -6.65, 18.09], [-6.46, -0.45, 18.2], [-4.85, -4.54, 18.21], [-2.77, -3.92, 6.98], [-13.16, -8.24, 6.98], [-3.95, -1.9, 7.04], [-11.98, -6.21, 7.04], [-9.68, -4.49, 7.53], [-1.7, -0.19, 7.53], [-1.86, -2.57, 7.65], [-9.52, -6.88, 7.65], [-2.73, -1.73, 9.01], [-4.1, -6.04, 9.01], [-13.09, -8.39, 9.23], [-2.84, -4.08, 9.23], [-9.66, -2.37, 9.63], [-10.83, -6.68, 9.63], [-1.82, -0.39, 9.83], [-9.56, -4.71, 9.83], [-11.83, -8.2, 11.17], [-4.11, -3.89, 11.16], [-3.99, -6.23, 11.35], [-2.84, -1.92, 11.35], [-0.56, -0.22, 11.79], [-10.83, -4.53, 11.79], [-10.93, -6.87, 11.97], [-9.56, -2.56, 11.97], [-11.84, -6.05, 13.31], [-4.1, -1.74, 13.31], [-3.98, -4.08, 13.48], [-11.94, -8.4, 13.48], [-9.68, -6.69, 13.95], [-1.7, -2.37, 13.92], [-10.92, -4.72, 14.12], [-0.44, -0.39, 14.1], [-2.7, -3.88, 15.43], [-13.17, -8.2, 15.44], [-3.95, -1.91, 15.61], [-11.91, -6.24, 15.64], [-9.68, -4.54, 16.09], [-1.68, -0.15, 16.02], [-1.78, -2.54, 16.25], [-9.58, -6.9, 16.32], [-2.65, -1.61, 17.42], [-4.06, -5.89, 17.47], [-13.15, -8.32, 17.78], [-2.79, -4.0, 17.8], [-9.72, -2.39, 18.28], [-10.83, -6.75, 18.34], [-1.78, -0.38, 18.3], [-9.66, -4.82, 18.37], [-7.75, -1.28, 31.42], [-8.77, -0.4, 30.08], [-9.31, -4.41, 29.23], [-9.37, -1.59, 28.8], [-8.78, -3.24, 27.65], [-10.48, -3.46, 26.65], [-8.18, -2.03, 26.29], [-8.77, -0.39, 25.21], [-9.32, -4.46, 24.22], [-9.37, -1.62, 23.75], [-8.67, -3.37, 22.76], [-10.47, -3.45, 21.87], [-8.25, -2.16, 21.24], [-8.83, -0.46, 20.32], [-8.97, -4.04, 19.39], [-5.47, -2.72, 31.42], [-6.49, -1.83, 30.08], [-7.03, -5.85, 29.23], [-7.1, -3.03, 28.8], [-6.5, -4.67, 27.65], [-8.21, -4.9, 26.65], [-5.9, -3.47, 26.29], [-6.49, -1.82, 25.21], [-7.09, -5.86, 24.2], [-7.04, -2.97, 23.78], [-6.58, -4.57, 22.68], [-8.26, -5.06, 21.77], [-5.95, -3.39, 21.15], [-6.59, -1.68, 20.23], [-6.83, -5.5, 19.56], [-3.2, -4.16, 31.42], [-4.22, -3.27, 30.08], [-4.76, -7.29, 29.23], [-4.82, -4.47, 28.8], [-4.23, -6.11, 27.65], [-5.93, -6.34, 26.65], [-3.63, -4.91, 26.29], [-4.21, -3.26, 25.21], [-4.77, -7.35, 24.22], [-4.82, -4.49, 23.71], [-4.12, -6.26, 22.79], [-5.89, -6.31, 21.86], [-3.64, -5.06, 21.24], [-4.08, -3.34, 20.21], [-4.79, -7.31, 19.4], [-10.03, -5.59, 31.42], [-11.05, -4.71, 30.08], [-7.03, -0.1, 29.23], [-11.65, -5.91, 28.8], [-11.06, -7.55, 27.65], [-12.76, -7.77, 26.65], [-10.46, -6.34, 26.29], [-11.04, -4.7, 25.21], [-7.09, -0.11, 24.19], [-11.57, -5.85, 23.76], [-11.13, -7.51, 22.72], [-12.8, -7.92, 21.75], [-10.51, -6.47, 20.99], [-11.08, -4.61, 20.45], [-11.63, -8.37, 19.32], [-7.75, -7.03, 31.42], [-8.77, -6.15, 30.08], [-4.76, -1.54, 29.23], [-9.37, -7.34, 28.8], [-4.23, -0.36, 27.65], [-5.93, -0.59, 26.65], [-8.18, -7.78, 26.29], [-8.77, -6.13, 25.21], [-4.78, -1.59, 24.21], [-9.39, -7.35, 23.72], [-4.17, -0.5, 22.75], [-5.94, -0.62, 21.79], [-8.31, -7.88, 21.2], [-8.66, -6.21, 20.05], [-4.58, -1.4, 19.55], [-5.47, -8.47, 31.42], [-6.49, -7.58, 30.08], [-2.48, -2.98, 29.23], [-2.54, -0.16, 28.8], [-1.95, -1.8, 27.65], [-3.65, -2.03, 26.65], [-1.35, -0.59, 26.29], [-6.49, -7.57, 25.21], [-2.52, -2.99, 24.23], [-2.53, -0.09, 23.81], [-2.05, -1.73, 22.79], [-3.66, -2.17, 21.8], [-1.44, -0.6, 21.32], [-6.57, -7.47, 20.42], [-2.2, -2.92, 19.44]], "relaxed_positions_A": [[-7.33, -3.92, 6.98], [-8.61, -8.24, 6.98], [-8.51, -1.9, 7.04], [-7.43, -6.21, 7.04], [-5.13, -4.49, 7.53], [-6.25, -0.19, 7.53], [-6.42, -2.57, 7.65], [-4.96, -6.88, 7.65], [-7.28, -1.73, 9.01], [-8.65, -6.04, 9.01], [-8.54, -8.39, 9.23], [-7.4, -4.08, 9.23], [-5.11, -2.37, 9.63], [-6.27, -6.68, 9.63], [-6.37, -0.39, 9.83], [-5.01, -4.71, 9.83], [-7.28, -8.2, 11.17], [-8.66, -3.89, 11.16], [-8.54, -6.23, 11.35], [-7.39, -1.92, 11.35], [-5.11, -0.22, 11.79], [-6.27, -4.53, 11.79], [-6.38, -6.87, 11.97], [-5.01, -2.56, 11.97], [-7.29, -6.05, 13.31], [-8.65, -1.74, 13.31], [-8.56, -4.08, 13.49], [-7.4, -8.38, 13.49], [-5.11, -6.7, 13.93], [-6.28, -2.39, 13.94], [-6.39, -4.72, 14.12], [-5.01, -0.41, 14.14], [-7.32, -3.92, 15.47], [-8.66, -8.21, 15.5], [-8.59, -1.94, 15.64], [-7.4, -6.24, 15.64], [-5.14, -4.52, 16.05], [-6.28, -0.24, 16.09], [-6.48, -2.6, 16.27], [-4.94, -6.85, 16.26], [-7.35, -1.83, 17.64], [-8.68, -6.12, 17.65], [-8.53, -8.44, 17.95], [-7.35, -4.16, 18.0], [-5.14, -2.38, 18.02], [-6.23, -6.67, 18.13], [-6.46, -0.45, 18.21], [-4.86, -4.55, 18.24], [-2.77, -3.92, 6.98], [-13.16, -8.24, 6.98], [-3.95, -1.9, 7.04], [-11.98, -6.21, 7.04], [-9.68, -4.49, 7.53], [-1.7, -0.19, 7.53], [-1.86, -2.57, 7.65], [-9.52, -6.88, 7.65], [-2.73, -1.73, 9.01], [-4.1, -6.04, 9.01], [-13.09, -8.39, 9.23], [-2.84, -4.08, 9.23], [-9.66, -2.37, 9.63], [-10.83, -6.68, 9.63], [-1.82, -0.39, 9.83], [-9.56, -4.71, 9.83], [-11.83, -8.2, 11.17], [-4.11, -3.89, 11.16], [-3.99, -6.23, 11.35], [-2.84, -1.92, 11.35], [-0.56, -0.22, 11.79], [-10.83, -4.53, 11.79], [-10.93, -6.87, 11.97], [-9.56, -2.56, 11.97], [-11.84, -6.05, 13.31], [-4.1, -1.74, 13.31], [-3.99, -4.08, 13.48], [-11.93, -8.39, 13.48], [-9.67, -6.7, 13.96], [-1.71, -2.38, 13.91], [-10.93, -4.72, 14.13], [-0.44, -0.4, 14.11], [-2.72, -3.9, 15.45], [-13.17, -8.21, 15.46], [-3.97, -1.92, 15.62], [-11.9, -6.24, 15.67], [-9.66, -4.54, 16.12], [-1.68, -0.16, 16.03], [-1.8, -2.54, 16.25], [-9.56, -6.9, 16.34], [-2.69, -1.61, 17.42], [-4.06, -5.92, 17.51], [-13.17, -8.35, 17.82], [-2.78, -4.02, 17.81], [-9.73, -2.34, 18.25], [-10.82, -6.73, 18.47], [-1.83, -0.38, 18.26], [-9.64, -4.77, 18.37], [-7.74, -1.22, 31.5], [-8.76, -0.33, 30.16], [-9.3, -4.35, 29.31], [-9.36, -1.53, 28.87], [-8.77, -3.17, 27.72], [-10.47, -3.4, 26.73], [-8.17, -1.97, 26.37], [-8.76, -0.32, 25.29], [-9.31, -4.41, 24.32], [-9.37, -1.57, 23.82], [-8.66, -3.36, 22.85], [-10.46, -3.37, 21.94], [-8.22, -2.16, 21.34], [-8.71, -0.49, 20.45], [-9.0, -4.05, 19.44], [-5.46, -2.66, 31.5], [-6.49, -1.77, 30.16], [-7.02, -5.79, 29.31], [-7.09, -2.97, 28.87], [-6.49, -4.61, 27.72], [-8.2, -4.84, 26.73], [-5.9, -3.41, 26.37], [-6.48, -1.76, 25.29], [-7.08, -5.8, 24.28], [-7.03, -2.92, 23.86], [-6.58, -4.53, 22.76], [-8.28, -5.04, 21.84], [-5.92, -3.38, 21.26], [-6.57, -1.65, 20.38], [-6.77, -5.46, 19.6], [-3.19, -4.09, 31.5], [-4.21, -3.21, 30.16], [-4.75, -7.22, 29.31], [-4.81, -4.41, 28.87], [-4.22, -6.05, 27.72], [-5.92, -6.27, 26.73], [-3.62, -4.84, 26.37], [-4.21, -3.2, 25.29], [-4.76, -7.29, 24.3], [-4.81, -4.45, 23.8], [-4.09, -6.19, 22.85], [-5.88, -6.28, 21.96], [-3.63, -5.01, 21.36], [-4.03, -3.34, 20.32], [-4.83, -7.4, 19.47], [-10.02, -5.53, 31.5], [-11.04, -4.65, 30.16], [-7.02, -0.04, 29.31], [-11.64, -5.84, 28.87], [-11.05, -7.49, 27.72], [-12.75, -7.71, 26.73], [-10.45, -6.28, 26.37], [-11.04, -4.63, 25.29], [-7.08, -0.03, 24.25], [-11.55, -5.8, 23.85], [-11.12, -7.46, 22.8], [-12.8, -7.86, 21.82], [-10.59, -6.43, 20.77], [-11.06, -4.53, 20.54], [-11.57, -8.41, 19.36], [-7.74, -6.97, 31.5], [-8.76, -6.08, 30.16], [-4.75, -1.47, 29.31], [-9.36, -7.28, 28.87], [-4.22, -0.3, 27.72], [-5.92, -0.52, 26.73], [-8.17, -7.72, 26.37], [-8.76, -6.07, 25.29], [-4.76, -1.54, 24.28], [-9.36, -7.3, 23.75], [-4.13, -0.45, 22.81], [-5.92, -0.55, 21.88], [-8.27, -7.85, 21.21], [-8.61, -6.17, 20.05], [-4.63, -1.46, 19.61], [-5.46, -8.41, 31.5], [-6.49, -7.52, 30.16], [-2.47, -2.91, 29.31], [-2.53, -0.09, 28.87], [-1.94, -1.74, 27.72], [-3.64, -1.96, 26.73], [-1.34, -0.53, 26.37], [-6.48, -7.51, 25.29], [-2.51, -2.93, 24.3], [-2.51, -0.03, 23.88], [-2.03, -1.66, 22.85], [-3.65, -2.14, 21.86], [-1.37, -0.57, 21.36], [-6.54, -7.39, 20.52], [-2.2, -2.92, 19.44]], "largest_force_eV_per_A": 0.059}, "run_times": ["structure search with the learned potential PET-MAD and D3 (186 atoms): 340 s on 16 vCPUs (Intel Xeon).", "r²SCAN+rVV10 relaxation of a slab in our DFT code, 3 runs (90 to 186 atoms): 137 to 766 s each on 16 vCPUs (AMD EPYC, Intel Xeon).", "r²SCAN+rVV10 single point of a slab in our DFT code, 3 runs (90 to 186 atoms): 87 to 439 s each on 16 vCPUs (Intel Xeon)."]}